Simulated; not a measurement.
{"formula": "Li5Mn2CrO8", "space_group": "C2/m", "property": "relaxed structure and formation energy", "method": {"name": "r²SCAN+U (U = 1.7 eV on Mn and 1 eV on Cr)", "program": "dft", "known_error": "On oxides and halides with a U in our tests, it missed measured formation enthalpies by 0.03 eV per atom and volumes by 1% on average. Its competing phases and elements may have used any of our builds. Put on one zero, their energies agreed within 0.13 meV per atom in nine of ten, but about one magnetic run in fifty ended in another state."}, "notes": ["A learned potential took the relaxation's first steps, and DFT finished it. No distortion of lower symmetry was looked for, except any that an order of spins or orbitals brings, so the crystal may be unstable against one.", "The hull is built from a list of measured and predicted phases of these elements, in the same method. Most of those were relaxed by a learned potential and then loosely by DFT, which in a few left the potential's cell as it was.", "The energies of the metals with a U, and of O₂, F₂ and Cl₂, each have a shift that is fitted to measured formation enthalpies.", "A label such as Li1 counts that element's sites, in the structure's order.", "The formation energy is relative to bcc Li, Mn's fitted energy, Cr's fitted energy and O₂'s fitted energy.", "Our list of phases has no other structure of this formula, so none was compared.", "The relaxed crystal is itself among the listed phases, one from the Materials Project.", "In our tests on oxides, the gap in r²SCAN with a U missed measured ones by 0.5 eV on average, and was about as often too wide as too narrow.", "r²SCAN+U can choose the wrong magnetic order, or give one to a crystal that really has none."], "caution": "Some of these results are doubtful; see the notes after them.", "values": {"formation_energy_eV_per_atom": -2.202, "energy_above_hull_meV_per_atom": 49, "band_gap_eV": 0.98, "density_g_per_cm3": 4.04, "volume_Å3_per_atom": 8.33, "magnetic_order": "antiferromagnetic", "kind_of_order_is_decided_in_this_method": true, "net_moment_μB_per_formula_unit": 0.0, "dimensions_of_bonding": 3, "is_polar": false, "nearest_neighbours_Å": {"Mn–O": 1.89, "Cr–O": 1.97, "Li–O": 2.02}, "neighbours": {"Li1": "6 O (2 at 2.05 and 4 at 2.10 Å) [LiO₆ octahedron, angles 84 to 96°]", "Li2 and Li3": "6 O at 2.02 to 2.04 Å [LiO₆ octahedron, angles 83 to 97°]", "Li4": "6 O (2 at 2.13 and 4 at 2.15 Å) [LiO₆ octahedron, angles 84 to 96°]", "Mn": "6 O (2 at 1.89, 2 at 1.92 and 2 at 1.94 Å) [MnO₆ octahedron, angles 85 to 95°]", "Cr": "6 O (4 at 1.97 and 2 at 2.00 Å) [CrO₆ octahedron, angles 84 to 96°]", "O1": "2 Mn at 1.92 Å and 4 Li (1 at 2.02, 1 at 2.03 and 2 at 2.15 Å)", "O2": "2 Mn at 1.94 Å, 1 Cr at 2.00 Å and 3 Li (1 at 2.05 and 2 at 2.13 Å)", "O3": "1 Mn at 1.89 Å, 1 Cr at 1.97 Å and 4 Li at 2.03 to 2.15 Å"}, "shortest_distances_of_other_pairs_Å": {"Li–Li": 2.85, "Li–Cr": 2.85, "Mn–Mn": 2.85, "Li–Mn": 2.86, "Mn–Cr": 2.86}, "lowest_mixture_of_other_formulas": [{"formula": "Li2MnO3", "space_group": "C2/m", "share_of_atoms": 0.75, "formation_energy_eV_per_atom": -2.198, "structure_is_from": "the Materials Project"}, {"formula": "LiCrO2", "space_group": "R-3m", "share_of_atoms": 0.25, "formation_energy_eV_per_atom": -2.41, "structure_is_from": "the Materials Project"}], "energy_above_that_mixture_meV_per_atom": 49}, "structure": {"cell": {"a": 9.899, "b": 5.702, "c": 5.789, "beta": 125.3}, "sites": [["Li", "2a", 0, 0, 0], ["Li", "2b", 0, 0.5, 0], ["Li", "2c", 0, 0, 0.5], ["Li", "4e", 0.25, 0.25, 0], ["Mn", "4f", 0.25, 0.25, 0.5], ["Cr", "2d", 0, 0.5, 0.5], ["O", "4i", 0.2498, 0, 0.7217], ["O", "4i", 0.2532, 0, 0.2758], ["O", "8j", 0.0158, 0.2573, 0.2743]], "relaxed_in": "r²SCAN+U (U = 1.7 eV on Mn and 1 eV on Cr)", "before_relaxation": {"source": "a calculated one from the Alexandria database", "space_group": "C2/m", "cell": {"a": 10.109, "b": 5.809, "c": 5.893, "beta": 125.43}, "sites": [["Li", "2a", 0, 0, 0], ["Li", "2b", 0, 0.5, 0], ["Li", "2c", 0, 0, 0.5], ["Li", "4e", 0.25, 0.25, 0], ["Mn", "4f", 0.25, 0.25, 0.5], ["Cr", "2d", 0, 0.5, 0.5], ["O", "4i", 0.2501, 0, 0.7226], ["O", "4i", 0.2536, 0, 0.2764], ["O", "8j", 0.016, 0.2577, 0.275]]}}, "notes_on_the_results": {"notes": ["Through its 6 O, Li1 shares edges with 8 Li and 4 Mn, and corners with 6 Cr. Through their 6 O, Li2 and Li3 each share edges with 6 Li, 4 Mn and 2 Cr, and corners with 6 Li (Li–O–Li 171 to 172°). Through its 6 O, Li4 shares edges with 8 Li, 2 Mn and 2 Cr, and corners with 6 Mn. Through its 6 O, Mn shares edges with 8 Li, 2 Mn and 2 Cr, and corners with 6 Li. Through its 6 O, Cr shares edges with 8 Li and 4 Mn, and corners with 6 Li.", "In its magnetic order, a distortion shifts atoms by up to 0.01 Å, which is averaged out in the structure that is given.", "Occupations of the d shells' natural orbitals, out of 1 for each spin, with U = 1 eV on Cr and 1.7 eV on Mn: Mn, majority 1.00 × 2, 0.99, 0.52, 0.46 and minority 0.34, 0.31, 0.16, 0.13, 0.11; Cr, majority 0.99, 0.98, 0.97, 0.33, 0.30 and minority 0.26, 0.24, 0.12, 0.09 × 2.", "Whether the band gap is direct is left open, since the calculated cell, of 32 atoms, is nearly 4 copies of a smaller one, whose bands it folds together."]}, "run_times": {"relaxation_and_ground_state": ["The learned potential PET-OMat, first guess at the structure, which DFT may not use (16 atoms): 12 s on 4 vCPUs (AMD EPYC).", "r²SCAN+U single point, 4 runs (16 atoms): from 13 s (4×4×4 k-mesh, spin-polarised) to 25 s (5×5×5 k-mesh, spin-polarised, light settings) on 4 vCPUs (Intel Xeon), summing to 78 s.", "r²SCAN+U single point, 17 runs (spin-polarised): from 8 s (32 atoms, 72 k-points, light settings) to 1.8 min (32 atoms, 150 k-points) on 16 vCPUs, summing to 5.7 min.", "r²SCAN+U relaxation, 3 runs (spin-polarised, 6 steps): from 14 s (16 atoms, 5×5×5 k-mesh) to 17 s (32 atoms, 72 k-points) on 16 vCPUs, summing to 45 s.", "r²SCAN+U single point with band energies, 2 runs (32 atoms, 150 k-points, spin-polarised): 54 s (bands at 25 k-points) and 92 s (bands at 161 k-points) on 16 vCPUs (Intel Xeon).", "Together these used 2.5 vCPU-hours."]}}